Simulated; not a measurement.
{"formula": "Co2Rh5Pt5", "space_group": "C2/m", "property": "orbital make-up of the electronic states", "method": {"name": "r²SCAN, with Löwdin's projections of the states", "program": "our DFT code", "known_error": "In our tests on 61 crystals, our DFT code and VASP agreed within 0.05 eV on a centre and 1 point on a share nine times in ten, but another choice of orbitals often changes a share by 10 to 60% of itself, and typically moves a centre by 0.1 eV, or by 0.3 for an early metal's d and 0.7 for a metal's p."}, "notes": ["Our DFT code projects the states on free atoms' orbitals, made orthogonal by Löwdin's method, and our own script averages over energy, so counts and shares are approximate.", "A shell's centre is the mean energy of the middle 80% of its filled states, over all its element's atoms, and its marks are the means around their 10% and 90% points. Its count includes its share of the bonds, so a formally empty shell has one too.", "Energies are from the Fermi level, and states are counted down to −12 eV. A shell may have gaps between its marks, so its centre is a mean and needn't be a level. Weight in a distant band can pull a mark far out, and the centre too.", "Densities of states are of both spins, and are converged to about 5%, except beside narrow peaks and in dips. Those at the Fermi level are averaged over about 0.1 eV, so beside a steep edge they take in its tail.", "The rest of the states lies in shells that aren't named, such as most elements' outer s, or in no orbital, as between the atoms. Most metals' empty p shells aren't projected on, so their neighbours' counts and shares take in part of that weight.", "These states are calculated without spin–orbit coupling, which would split Pt 5d.", "The remaining notes are on the crystal's structure and ground state.", "r²SCAN puts the magnetic metals Cr, Fe and Co too low in energy beside many of their compounds, so one that has been made can seem unstable, most of all where that element is among its competing phases.", "r²SCAN can give a metal moments that are too large, or that the real one lacks, and can choose the wrong order."], "structure": {"cell": {"a": 11.429, "b": 3.841, "c": 8.592, "beta": 116.05}, "sites": [["Co", "4i", 0.0843, 0, 0.7507], ["Rh", "2a", 0, 0, 0], ["Rh", "4i", 0.1675, 0, 0.5029], ["Rh", "4i", 0.2565, 0, 0.255], ["Pt", "2d", 0, 0.5, 0.5], ["Pt", "4i", 0.3324, 0, -0.0015], ["Pt", "4i", 0.4194, 0, 0.7485]], "relaxed_in": "r²SCAN", "starting_structure": "a calculated one from the Alexandria database"}, "values": {"filled_shells": {"Co 3d": {"electrons_per_atom": 7.5, "centre_eV": -2.98, "lower_mark_eV": -5.3, "upper_mark_eV": -0.8}, "Rh 4d": {"electrons_per_atom": 8.2, "centre_eV": -2.85, "lower_mark_eV": -5.7, "upper_mark_eV": -0.6}, "Pt 5d": {"electrons_per_atom": 8.9, "centre_eV": -3.78, "lower_mark_eV": -6.0, "upper_mark_eV": -1.0}}, "states_at_the_fermi_level_per_eV_per_atom": 1.08, "mean_states_per_eV_per_atom_in_ranges_from_the_fermi_level": {"−1.5 to 0 eV": 1.27, "−0.3 to 0 eV": 1.04, "0 to 0.3 eV": 1.06, "0 to 1.5 eV": 0.89}, "shares_at_the_fermi_level_percent": {"Rh 4d": 51, "Pt 5d": 28, "Co 3d": 15, "the rest": 6}, "states_at_the_fermi_level_per_eV_per_atom_of_its_element": {"Co 3d": 0.98, "Rh 4d": 1.32, "Pt 5d": 0.74}}, "ground_state": {"method": "r²SCAN", "program": "our DFT code", "energy_above_hull_meV_per_atom": 25, "magnetic_order": "ferromagnetic"}, "notes_on_the_results": {"notes": ["Within 1.5 eV of the Fermi level the density of states, per eV and atom and averaged over about 0.1 eV, is highest (1.46) at −0.95 eV. Within 1.5 eV of the Fermi level it is lowest (0.36) at the upper end of that range."]}, "run_times": {"this_property": ["Our DFT code, r²SCAN single point with density of states (12 atoms, 10×10×10 k-mesh, 19×19×19 k-mesh for the density of states, spin-polarised): 6.5 min on 16 vCPUs (AMD EPYC)."]}}